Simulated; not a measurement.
{"formula": "Na3Sr3Bi2P", "space_group": "P-62m", "property": "relaxed structure and formation energy", "method": {"name": "r²SCAN+rVV10", "program": "our DFT code"}, "notes": ["A learned potential took the relaxation's first steps, and DFT finished it. No distortion of lower symmetry was looked for, except any that an order of spins or orbitals brings, so the crystal may be unstable against one.", "The values with spin–orbit coupling rest on a further run, with no atom moved. All the others leave it out. In our tests on six compounds, our DFT code and VASP differed by 0.01 eV per atom on average in the coupling's effect on the formation energy.", "The hull is built from a list of measured and predicted phases of these elements, in the same method. Most of those were relaxed by a learned potential and then loosely by DFT, which in a few left the potential's cell as it was.", "Without spin–orbit coupling, which lowers free atoms of Tl, Pb, Bi and Po, the cohesive energy is too high.", "Our list of phases has no other structure of this formula, so none was compared.", "Without spin–orbit coupling, the gap in r²SCAN+rVV10 of a compound of Pb, Bi or Po can be far wider than the real one, as it is in PbTe and Bi₂Te₃.", "With spin–orbit coupling a gap in r²SCAN+rVV10 is usually too narrow, so it needn't be nearer the real one than the gap without."], "structure": {"cell": {"a": 8.138, "c": 4.786}, "sites": [["Na", "3f", 0.2291, 0, 0], ["Sr", "3g", 0.6077, 0, 0.5], ["Bi", "2c", "1/3", "2/3", 0], ["P", "1b", 0, 0, 0.5]], "relaxed_in": "r²SCAN+rVV10", "before_relaxation": {"source": "a calculated one, made by putting other elements into a structure from the Materials Project or the Crystallography Open Database and relaxing it with the learned potential PET-OMat", "space_group": "P-62m", "cell": {"a": 8.238, "c": 4.849}, "sites": [["Na", "3f", 0.2289, 0, 0], ["Sr", "3g", 0.6124, 0, 0.5], ["Bi", "2c", "1/3", "2/3", 0], ["P", "1b", 0, 0, 0.5]]}}, "values": {"formation_energy_eV_per_atom": -0.92, "energy_above_hull_meV_per_atom": 25, "cohesive_energy_eV_per_atom": 2.91, "band_gap_eV": 1.12, "gap_is_direct": true, "least_direct_gap_eV": 1.12, "density_g_per_cm3": 4.72, "volume_Å3_per_atom": 30.5, "magnetic_order": "none", "formation_energy_with_spin_orbit_eV_per_atom": -0.908, "band_gap_with_spin_orbit_eV": 0.84, "least_direct_gap_with_spin_orbit_eV": 0.84, "dimensions_of_bonding": 3, "is_polar": false, "nearest_neighbours_Å": {"Na–P": 3.03, "Sr–P": 3.19, "Na–Bi": 3.22}, "neighbours": {"Na": "2 P at 3.03 Å, 2 Bi at 3.22 Å and 2 Na at 3.23 Å", "Sr": "1 P at 3.19 Å and 4 Bi at 3.47 Å", "Bi": "3 Na at 3.22 Å and 6 Sr at 3.47 Å", "P": "6 Na at 3.03 Å and 3 Sr at 3.19 Å"}, "shortest_distances_of_other_pairs_Å": {"Na–Sr": 3.67}, "lowest_mixture_of_other_formulas": [{"formula": "NaSrBi", "space_group": "P-62m", "share_of_atoms": 0.667, "formation_energy_eV_per_atom": -0.919, "structure_is_by_analogy": true}, {"formula": "NaSrP", "space_group": "P-62m", "share_of_atoms": 0.333, "formation_energy_eV_per_atom": -0.997, "structure_is_from": "the Materials Project"}], "energy_above_that_mixture_meV_per_atom": 25}, "notes_on_the_results": {"notes": ["The formation energy is relative to bcc Na, fcc Sr (ferromagnetic in r²SCAN+rVV10, unlike the real metal; the moments lower that metal by about 8 meV per Sr atom), rhombohedral Bi and black P (measured enthalpies usually start from red P or else from white P, which lies higher).", "No moments survive from a start with parallel spins.", "The band gap is direct, at Γ."], "on_the_method": {"known_error": "On compounds with a large volume per atom in our tests, it missed measured formation enthalpies by 0.06 eV per atom and volumes by 1.7% on average. Its competing phases and elements may have used any of our builds. Put on one zero, their energies agreed within 0.13 meV per atom in nine of ten, but about one magnetic run in fifty ended in another state."}}, "run_times": {"relaxation_and_ground_state": ["The learned potential PET-MAD, first guess at the structure, which DFT may not use (9 atoms): 13 s on 4 vCPUs (AMD EPYC).", "Our DFT code, r²SCAN+rVV10 single point, 3 runs (9 atoms): from 9 s (36 k-points) to 19 s (200 k-points) on 4 vCPUs (Intel Xeon), summing to 44 s.", "Our DFT code, r²SCAN+rVV10 relaxation (9 atoms, 45 k-points, 5 steps): 13 s on 4 vCPUs (Intel Xeon).", "Our DFT code, r²SCAN+rVV10 single point with band energies, 2 runs (9 atoms, 45 k-points): 10 s (bands at 3 k-points) and 34 s (bands at 49 k-points) on 4 vCPUs (Intel Xeon).", "Our DFT code, r²SCAN+rVV10+SOC single point with band energies, 2 runs (9 atoms, 36 k-points): 10 s (bands at 9 k-points) and 11 s (with a search for the band edges over many further k-points) on 16 vCPUs (Intel Xeon).", "Together these used 13 vCPU-minutes."]}}